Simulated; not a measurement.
{"formula": "TiS2", "space_group": "P-3m1", "property": "relaxed structure and ground state", "method": {"name": "r²SCAN+D4", "program": "dft", "in_general": "The crystal is relaxed with density functional theory in a plane-wave PAW code, using r²SCAN+D4, with spin. That is r²SCAN, a meta-GGA functional, with the D4 correction for dispersion forces. DFT starts from a learned potential's guess (PET-MAD or PET-OMat) where that lies near the starting structure, and from the starting structure too where the guess goes far. A few collinear magnetic orders are tried wherever a moment survives, and the relaxation keeps the starting symmetry unless such an order lowers it. All this is at 0 K, for perfectly ordered crystals, without zero-point energy, spin–orbit coupling or a Hubbard U. D4 adds an attraction between pairs of atoms, whose strength goes by their elements, their numbers of neighbours and their estimated charges, and a term for triples. For many elements the pairs' strength can change abruptly with the number of neighbours, which put steps of up to 40 meV per atom in the energies of their measured crystals as we scaled the cells. Such steps turned up with Be, Na, Mg, K, Ca, Cr, Mn, Fe, Co, Ni, Rb, Sr, Tc, Ru, Pd, In, Sn, Cs, Ba, Eu, Re, Os, Tl and Pb, though seldom with some of them. Smaller ones, of up to about 7 meV per atom, also turned up with some of the other elements, most often Mo and W."}, "values": {"volume_Å3_per_atom": 19.48, "density_g_per_cm3": 3.18, "formation_energy_eV_per_atom": -1.519, "band_gap_eV": 0.17, "least_direct_gap_eV": 0.62, "magnetic_order": "none"}, "structure": {"cell": {"a": 3.414, "c": 5.79}, "sites": [["Ti", "1a", 0, 0, 0], ["S", "2d", "1/3", "2/3", 0.2422]], "relaxed_in": "r²SCAN+D4", "starting_structure": "a measured one from the Crystallography Open Database", "before_relaxation": {"space_group": "P-3m1", "cell": {"a": 3.412, "c": 5.695}, "sites": [["Ti", "1a", 0, 0, 0], ["S", "2d", "1/3", "2/3", 0.25]]}}, "measured": ["Measured at an unlisted temperature: a = 3.412 Å and c = 5.695 Å (Ehrlich, Zeitschrift für anorganische und allgemeine Chemie 260, 1, 1949; COD 1537865). The relaxed volume is 1.8% larger. In the measured cell, the relaxed fractional coordinates put every atom within 0.05 Å of its measured place."], "notes_on_the_results": {"notes": ["Relaxed TiS₂: space group P-3m1, 3 atoms in the primitive cell, 19.48 Å³ per atom, 3.18 g/cm³", "Neighbours: Ti has 6 S at 2.42 Å [TiS₆ octahedron]. S has 3 Ti at 2.42 Å. The shortest Ti–Ti distance is 3.41 Å.", "The strongest bonds, judged by their lengths, form layers, and the shortest contact between those is S–S at 3.58 Å.", "Formation energy: −1.519 eV per atom, from ω-Ti (space group P6/mmm; r²SCAN+D4 puts this form 18 meV per atom lower than hcp Ti) and orthorhombic S₈ (space group Fddd).", "Magnetism: no moments. No lower state came from starting with parallel or opposed spins.", "Band gap (r²SCAN+D4): 0.17 eV, indirect, from Γ to L. The least direct gap is 0.62 eV, at Γ."]}, "run_times": {"this_calculation": ["r²SCAN+D4 single point, 6 runs: from 2 s (3 atoms, 243 k-points, light settings) to 7 s (6 atoms, 144 k-points, spin-polarised, light settings) on 4 vCPUs, summing to 26 s.", "r²SCAN+D4 relaxation, 2 runs (3 atoms): 5 s (847 k-points, 3 steps) and 6 s (375 k-points, 7 steps) on 4 vCPUs (Intel Xeon 6975P-C).", "r²SCAN+D4 single point with band energies, 2 runs (3 atoms, 450 k-points): 3 s (bands at 33 k-points) and 5 s (bands at 239 k-points) on 4 vCPUs.", "Together these used 3.0 vCPU-minutes."]}}